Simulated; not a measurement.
{"formula": "TlFeF3", "space_group": "Cmmm", "property": "band gap", "method": {"name": "HSE06, without phonons or spin–orbit coupling, but for the values that name the coupling", "program": "dft", "known_error": "In our tests on 44 magnetic insulators of 3d metals, HSE06 missed the measured gap, mostly an edge of absorption, by 0.7 eV on average, and was usually too wide."}, "notes": ["Whether the gap is direct is judged in the zone of the magnetic cell, which is twice as large as the crystal's primitive cell and folds its bands.", "Excitations within a partly filled d shell can absorb light far below this gap.", "That is with the moments along c, and is only an estimate, since a magnet's band edges may be other states in the two methods.", "The remaining notes are on the crystal's structure and ground state.", "r²SCAN+U can choose the wrong magnetic order, or give one to a crystal that really has none.", "With a U, an order of the d orbitals can distort a crystal far more than it really does."], "values": {"band_gap_eV": 3.05, "gap_type": "indirect, but nearly direct", "least_direct_gap_eV": 3.07, "band_gap_with_spin_orbit_eV": 2.87, "sizes_of_the_largest_moments_within_atomic_spheres_μB": {"Fe": 3.5}}, "structure": {"cell": {"a": 5.764, "b": 5.97, "c": 4.247}, "sites": [["Tl", "2a", 0, 0, 0], ["Fe", "2c", 0.5, 0, 0.5], ["F", "2b", 0.5, 0, 0], ["F", "4f", 0.25, 0.25, 0.5]], "relaxed_in": "r²SCAN+U (U = 2.5 eV on Fe)", "starting_structure": "a calculated one from the Materials Cloud three-dimensional crystals database, as copied in the data set Massive Atomic Diversity"}, "ground_state": {"method": "r²SCAN+U", "program": "dft", "energy_above_hull_meV_per_atom": 0, "band_gap_eV": 2.52, "band_gap_with_spin_orbit_eV": 2.34, "magnetic_order": "antiferromagnetic"}, "notes_on_the_results": {"notes": ["The gap with spin–orbit coupling is HSE06's, less the 0.18 eV that the coupling takes from the gap in r²SCAN+U on this structure.", "The remaining notes are on the crystal's structure and ground state.", "The crystal's relaxation began in space group Pm-3m with 5 atoms in the primitive cell, and didn't keep that symmetry."]}, "run_times": {"this_property": ["HSE06 single point with band energies (10 atoms, 48 k-points, bands at 3 k-points, spin-polarised): 22 s on 16 vCPUs (AMD EPYC)."]}}